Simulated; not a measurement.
{"formula": "YIrF6", "space_group": "R-3", "property": "orbital make-up of the electronic states", "method": {"name": "r²SCAN, with Löwdin's projections of the states", "program": "our DFT code", "known_error": "In our tests on 61 crystals, our DFT code and VASP agreed within 0.05 eV on a centre and 1 point on a share nine times in ten, but another choice of orbitals often changes a share by 10 to 60% of itself, and typically moves a centre by 0.1 eV, or by 0.3 for an early metal's d and 0.7 for a metal's p."}, "notes": ["Our DFT code projects the states on free atoms' orbitals, made orthogonal by Löwdin's method, and our own script averages over energy, so counts and shares are approximate.", "A shell's centre is the mean energy of the middle 80% of its filled states, over all its element's atoms, and its marks are the means around their 10% and 90% points. Its count includes its share of the bonds, so a formally empty shell has one too.", "What a shell has below the lowest energy that is counted, as in the 2s bands of N, O and F, is left out, so its count can be short.", "Energies are from the valence-band top, and states are counted down to −12 eV. A shell may have gaps between its marks, so its centre is a mean and needn't be a level. Weight in a distant band can pull a mark far out, and the centre too.", "The shares of the highest filled and the lowest empty state are means over any states that are degenerate with them. Those within 0.3 eV can differ, since a flatter band nearby can outweigh that state.", "The rest of the states lies in shells that aren't named, such as most elements' outer s, or in no orbital, as between the atoms. Most metals' empty p shells aren't projected on, so their neighbours' counts and shares take in part of that weight.", "The d shell of Y is wide enough to take in part of the neighbours' states, so its weight in the filled states can be too high.", "These states are calculated without spin–orbit coupling, which would split Ir 5d.", "The remaining notes are on the crystal's structure and ground state.", "In our tests on compounds of Rh, Ir, Pd, Pt or Au with oxygen or a halogen, the gap in r²SCAN was typically 30 to 50% narrower than HSE06's, which may itself be too wide.", "With spin–orbit coupling a gap in r²SCAN is usually too narrow, so it needn't be nearer the real one than the gap without."], "values": {"filled_shells": {"Y 4d": {"electrons_per_atom": 0.9, "centre_eV": -5.7, "lower_mark_eV": -7.3, "upper_mark_eV": -2.9}, "Ir 5d": {"electrons_per_atom": 6.9, "centre_eV": -1.71, "lower_mark_eV": -6.8, "upper_mark_eV": -0.1}, "F 2p": {"electrons_per_atom": 5.6, "centre_eV": -5.14, "lower_mark_eV": -6.9, "upper_mark_eV": -3.9}}, "shares_within_0.3_eV_of_the_valence_band_top_percent": {"Ir 5d": 79, "F 2p": 19, "Y 4d": 1, "the rest": 1}, "shares_within_0.3_eV_of_the_conduction_band_bottom_percent": {"Ir 5d": 66, "F 2p": 18, "Y 4d": 9, "the rest": 7}, "shares_of_the_highest_filled_state_percent": {"Ir 5d": 78, "F 2p": 22, "the rest": 1}, "shares_of_the_lowest_empty_state_percent": {"Ir 5d": 64, "F 2p": 15, "Y 4d": 13, "the rest": 8}}, "structure": {"cell": {"a": 5.279, "c": 14.838}, "sites": [["Y", "3a", 0, 0, 0], ["Ir", "3b", 0, 0, 0.5], ["F", "18f", 0.0193, 0.3719, 0.2474]], "relaxed_in": "r²SCAN", "starting_structure": "a calculated one from the Alexandria database"}, "ground_state": {"method": "r²SCAN", "program": "our DFT code", "energy_above_hull_meV_per_atom": 73, "magnetic_order": "none"}, "run_times": {"this_property": ["Our DFT code, r²SCAN single point with density of states (8 atoms, 6×6×6 k-mesh, 13×13×13 k-mesh for the density of states): 10 s on 16 vCPUs (AMD EPYC)."]}}